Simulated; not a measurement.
{"material": "amorphous Zr₀.₇Ti₀.₃O₂ on 4H-SiC", "family": "amorphous insulators on GaN and silicon carbide", "design": {"channel": "4H-SiC", "host": "Zr", "guest": "Ti", "share": 0.3, "nitrogen": 0}, "what": "one periodic stack of amorphous Zr₀.₇Ti₀.₃O₂ and 4H-SiC(0001), with two interfaces", "formula": "Ti9Zr21C120H24O72Si120", "method": "Quenched from the melt with the learned potential PET-MAD, and partly relaxed in r²SCAN with the channel's inner planes held. The barriers use this stack's line-up, HSE06 edges for the channel, and dielectric-dependent PBE0 edges for the vibrating glass. The channel is two mirrored halves, whose backs are capped with hydrogen and face each other across a gap.", "check_against_measurements": {"summary": "Barriers for holes were compared with 18 photoemission values from three groups, mostly of simple oxides on GaN. A change of insulator within one group's values was 0.63 eV off, against 1.03 eV for predicting no change, but among the metal oxides alone it was hardly better than predicting no change. Barriers for electrons failed the same check (1.6 eV off, no better than no change), and oxynitrides, the interface's own dipole and the other properties are unchecked.", "properties": {"barrier for holes": {"bar": "missed, with an error in a change of 0.63 eV, where 0.5 was allowed and predicting no change gives 1.03", "least_change_taken_as_resolved": "0.65 eV"}}, "failed": {"barrier for electrons": "an error in a change of 1.63 eV, against a bar of 0.50 and 1.60 for predicting no change"}}, "known_limit": "Against 12 measured cases on GaN and SiC, ten of this method's conduction edges were within about 0.8 eV, as often high as low. MgO's was about 3 eV too low, and that of an oxide of Al and Ti 1.5 eV too high. So a change in the barrier for electrons between insulators was no better than predicting none.", "caveats": ["By our own rule, a cell is partly crystallised if its cations' strongest Bragg peak is over half a perfect crystal's. Glassy ones have 0.15 to 0.4 of it, and some lie between.", "The hybrid's gaps of these glasses can miss those of real films by about 2 eV either way. Silica's is 9.9 eV against a measured 8.9 (Afanas'ev and Stesmans, 2000), and MgO's barriers on GaN are 2.3 eV for holes and 0.1 for electrons, against a measured 1.2 and 2.8 (Supardan and colleagues, 2019)."], "quench_ps": 13.8, "partly_crystallised": false, "strongest_bragg_peak_of_the_cations": 0.253, "barriers_ev": {"electrons": -0.114, "holes": 1.95}, "r2scan_gap_at_one_k_point_ev": 1.689, "largest_force_left_ev_angstrom": 0.052, "structure_from_learned_potential": {"lattice_angstrom": [[9.228, 5.328, 0.0], [-9.228, 5.328, 0.0], [0.0, 0.0, 43.682]], "sites_fractional": [["Si", 0.999, 0.5013, 0.6274], ["Si", 0.1653, 0.834, 0.6272], ["Si", 0.9973, 0.0013, 0.6273], ["Si", 0.1639, 0.3316, 0.6274], ["Si", 0.3319, 0.6683, 0.6265], ["Si", 0.3319, 0.167, 0.6272], ["Si", 0.4985, 0.503, 0.6278], ["Si", 0.6653, 0.8346, 0.6269], ["Si", 0.4945, 0.0003, 0.6281], ["Si", 0.6664, 0.3371, 0.6272], ["Si", 0.8315, 0.6714, 0.6271], ["Si", 0.8359, 0.1711, 0.6282], ["C", 0.1652, 0.6673, 0.6128], ["C", 0.3308, 0.0007, 0.6123], ["C", 0.1648, 0.166, 0.6131], ["C", 0.3311, 0.4998, 0.6136], ["C", 0.499, 0.8358, 0.6132], ["C", 0.4995, 0.336, 0.6134], ["C", 0.6644, 0.6676, 0.6124], ["C", 0.8321, 0.0027, 0.6131], ["C", 0.6659, 0.1683, 0.6145], ["C", 0.8322, 0.5034, 0.6133], ["C", 0.9988, 0.8356, 0.6134], ["C", 0.0, 0.3353, 0.6126], ["Si", 0.1664, 0.6666, 0.5697], ["Si", 0.3329, 1.0, 0.5697], ["Si", 0.1661, 0.1662, 0.5698], ["Si", 0.3328, 0.4998, 0.57], ["Si", 0.4999, 0.834, 0.5699], ["Si", 0.5001, 0.334, 0.5699], ["Si", 0.6661, 0.6665, 0.5696], ["Si", 0.8332, 0.0007, 0.5699], ["Si", 0.6665, 0.1668, 0.5703], ["Si", 0.8329, 0.5006, 0.5699], ["Si", 0.9998, 0.8339, 0.5699], ["Si", 0.0001, 0.3336, 0.5697], ["C", 0.1667, 0.5, 0.5554], ["C", 0.3333, 0.8333, 0.5554], ["C", 0.1667, 1.0, 0.5554], ["C", 0.3333, 0.3333, 0.5554], ["C", 0.5, 0.6667, 0.5554], ["C", 0.5, 0.1667, 0.5554], ["C", 0.6667, 0.5, 0.5554], ["C", 0.8333, 0.8333, 0.5554], ["C", 0.6667, 1.0, 0.5554], ["C", 0.8333, 0.3333, 0.5554], ["C", 0.0, 0.6667, 0.5554], ["C", 0.0, 0.1667, 0.5554], ["Si", 0.1667, 0.5, 0.5121], ["Si", 0.3333, 0.8333, 0.5121], ["Si", 0.1667, 1.0, 0.5121], ["Si", 0.3333, 0.3333, 0.5121], ["Si", 0.5, 0.6667, 0.5121], ["Si", 0.5, 0.1667, 0.5121], ["Si", 0.6667, 0.5, 0.5121], ["Si", 0.8333, 0.8333, 0.5121], ["Si", 0.6667, 1.0, 0.5121], ["Si", 0.8333, 0.3333, 0.5121], ["Si", 0.0, 0.6667, 0.5121], ["Si", 0.0, 0.1667, 0.5121], ["C", 0.1667, 0.6667, 0.4976], ["C", 0.3333, 0.0, 0.4976], ["C", 0.1667, 0.1667, 0.4976], ["C", 0.3333, 0.5, 0.4976], ["C", 0.5, 0.8333, 0.4976], ["C", 0.5, 0.3333, 0.4976], ["C", 0.6667, 0.6667, 0.4976], ["C", 0.8333, 0.0, 0.4976], ["C", 0.6667, 0.1667, 0.4976], ["C", 0.8333, 0.5, 0.4976], ["C", 0.0, 0.8333, 0.4976], ["C", 0.0, 0.3333, 0.4976], ["Si", 0.1667, 0.6667, 0.4544], ["Si", 0.3333, 0.0, 0.4544], ["Si", 0.1667, 0.1667, 0.4544], ["Si", 0.3333, 0.5, 0.4544], ["Si", 0.5, 0.8333, 0.4544], ["Si", 0.5, 0.3333, 0.4544], ["Si", 0.6667, 0.6667, 0.4544], ["Si", 0.8333, 0.0, 0.4544], ["Si", 0.6667, 0.1667, 0.4544], ["Si", 0.8333, 0.5, 0.4544], ["Si", 0.0, 0.8333, 0.4544], ["Si", 0.0, 0.3333, 0.4544], ["C", 1.0, 0.5, 0.4402], ["C", 0.1667, 0.8333, 0.4402], ["C", 0.0, 0.0, 0.4402], ["C", 0.1667, 0.3333, 0.4402], ["C", 0.3333, 0.6667, 0.4402], ["C", 0.3333, 0.1667, 0.4402], ["C", 0.5, 0.5, 0.4402], ["C", 0.6667, 0.8333, 0.4402], ["C", 0.5, 1.0, 0.4402], ["C", 0.6667, 0.3333, 0.4402], ["C", 0.8333, 0.6667, 0.4402], ["C", 0.8333, 0.1667, 0.4402], ["Si", 1.0, 0.5, 0.3968], ["Si", 0.1667, 0.8333, 0.3968], ["Si", 0.0, 0.0, 0.3968], ["Si", 0.1667, 0.3333, 0.3968], ["Si", 0.3333, 0.6667, 0.3968], ["Si", 0.3333, 0.1667, 0.3968], ["Si", 0.5, 0.5, 0.3968], ["Si", 0.6667, 0.8333, 0.3968], ["Si", 0.5, 1.0, 0.3968], ["Si", 0.6667, 0.3333, 0.3968], ["Si", 0.8333, 0.6667, 0.3968], ["Si", 0.8333, 0.1667, 0.3968], ["C", 0.1667, 0.6667, 0.3824], ["C", 0.3333, 0.0, 0.3824], ["C", 0.1667, 0.1667, 0.3824], ["C", 0.3333, 0.5, 0.3824], ["C", 0.5, 0.8333, 0.3824], ["C", 0.5, 0.3333, 0.3824], ["C", 0.6667, 0.6667, 0.3824], ["C", 0.8333, 0.0, 0.3824], ["C", 0.6667, 0.1667, 0.3824], ["C", 0.8333, 0.5, 0.3824], ["C", 0.0, 0.8333, 0.3824], ["C", 0.0, 0.3333, 0.3824], ["H", 0.1667, 0.6667, 0.3579], ["H", 0.3333, 0.0, 0.3579], ["H", 0.1667, 0.1667, 0.3579], ["H", 0.3333, 0.5, 0.3579], ["H", 0.5, 0.8333, 0.3579], ["H", 0.5, 0.3333, 0.3579], ["H", 0.6667, 0.6667, 0.3579], ["H", 0.8333, 0.0, 0.3579], ["H", 0.6667, 0.1667, 0.3579], ["H", 0.8333, 0.5, 0.3579], ["H", 0.0, 0.8333, 0.3579], ["H", 0.0, 0.3333, 0.3579], ["Si", 0.0008, 0.5043, 0.0004], ["Si", 0.1672, 0.8339, 0.0012], ["Si", 0.0039, 0.0034, 0.9998], ["Si", 0.168, 0.3367, 0.9979], ["Si", 0.335, 0.6702, 0.9997], ["Si", 0.3357, 0.1685, 0.0006], ["Si", 0.4935, 0.5001, 0.0007], ["Si", 0.6668, 0.8374, 0.9991], ["Si", 0.4965, 0.9985, 0.9978], ["Si", 0.668, 0.3383, 0.0008], ["Si", 0.8337, 0.6726, 0.0007], ["Si", 0.8335, 0.1724, 0.9973], ["C", 0.1676, 0.6679, 0.0146], ["C", 0.3344, 0.0013, 0.0147], ["C", 0.1682, 0.1703, 0.0138], ["C", 0.3305, 0.5016, 0.0144], ["C", 0.5014, 0.8366, 0.014], ["C", 0.5008, 0.3366, 0.0145], ["C", 0.6637, 0.6684, 0.014], ["C", 0.8357, 0.005, 0.0127], ["C", 0.665, 0.1677, 0.0127], ["C", 0.8342, 0.5047, 0.0148], ["C", 0.0006, 0.8364, 0.0148], ["C", 0.0005, 0.3354, 0.0132], ["Si", 0.1669, 0.6667, 0.0577], ["Si", 0.334, 0.0002, 0.0576], ["Si", 0.1666, 0.1674, 0.0573], ["Si", 0.3325, 0.5002, 0.0575], ["Si", 0.5003, 0.8341, 0.0572], ["Si", 0.5002, 0.3338, 0.0578], ["Si", 0.6658, 0.667, 0.0575], ["Si", 0.8338, 0.0014, 0.0568], ["Si", 0.6662, 0.1663, 0.0568], ["Si", 0.8336, 0.5009, 0.0579], ["Si", 0.0001, 0.834, 0.0579], ["Si", 0.0001, 0.3333, 0.0569], ["C", 0.1667, 0.5, 0.0719], ["C", 0.3333, 0.8333, 0.0719], ["C", 0.1667, 1.0, 0.0719], ["C", 0.3333, 0.3333, 0.0719], ["C", 0.5, 0.6667, 0.0719], ["C", 0.5, 0.1667, 0.0719], ["C", 0.6667, 0.5, 0.0719], ["C", 0.8333, 0.8333, 0.0719], ["C", 0.6667, 1.0, 0.0719], ["C", 0.8333, 0.3333, 0.0719], ["C", 0.0, 0.6667, 0.0719], ["C", 0.0, 0.1667, 0.0719], ["Si", 0.1667, 0.5, 0.1153], ["Si", 0.3333, 0.8333, 0.1153], ["Si", 0.1667, 1.0, 0.1153], ["Si", 0.3333, 0.3333, 0.1153], ["Si", 0.5, 0.6667, 0.1153], ["Si", 0.5, 0.1667, 0.1153], ["Si", 0.6667, 0.5, 0.1153], ["Si", 0.8333, 0.8333, 0.1153], ["Si", 0.6667, 1.0, 0.1153], ["Si", 0.8333, 0.3333, 0.1153], ["Si", 0.0, 0.6667, 0.1153], ["Si", 0.0, 0.1667, 0.1153], ["C", 0.1667, 0.6667, 0.1297], ["C", 0.3333, 0.0, 0.1297], ["C", 0.1667, 0.1667, 0.1297], ["C", 0.3333, 0.5, 0.1297], ["C", 0.5, 0.8333, 0.1297], ["C", 0.5, 0.3333, 0.1297], ["C", 0.6667, 0.6667, 0.1297], ["C", 0.8333, 0.0, 0.1297], ["C", 0.6667, 0.1667, 0.1297], ["C", 0.8333, 0.5, 0.1297], ["C", 0.0, 0.8333, 0.1297], ["C", 0.0, 0.3333, 0.1297], ["Si", 0.1667, 0.6667, 0.1729], ["Si", 0.3333, 0.0, 0.1729], ["Si", 0.1667, 0.1667, 0.1729], ["Si", 0.3333, 0.5, 0.1729], ["Si", 0.5, 0.8333, 0.1729], ["Si", 0.5, 0.3333, 0.1729], ["Si", 0.6667, 0.6667, 0.1729], ["Si", 0.8333, 0.0, 0.1729], ["Si", 0.6667, 0.1667, 0.1729], ["Si", 0.8333, 0.5, 0.1729], ["Si", 0.0, 0.8333, 0.1729], ["Si", 0.0, 0.3333, 0.1729], ["C", 1.0, 0.5, 0.1872], ["C", 0.1667, 0.8333, 0.1872], ["C", 0.0, 0.0, 0.1872], ["C", 0.1667, 0.3333, 0.1872], ["C", 0.3333, 0.6667, 0.1872], ["C", 0.3333, 0.1667, 0.1872], ["C", 0.5, 0.5, 0.1872], ["C", 0.6667, 0.8333, 0.1872], ["C", 0.5, 1.0, 0.1872], ["C", 0.6667, 0.3333, 0.1872], ["C", 0.8333, 0.6667, 0.1872], ["C", 0.8333, 0.1667, 0.1872], ["Si", 1.0, 0.5, 0.2306], ["Si", 0.1667, 0.8333, 0.2306], ["Si", 0.0, 0.0, 0.2306], ["Si", 0.1667, 0.3333, 0.2306], ["Si", 0.3333, 0.6667, 0.2306], ["Si", 0.3333, 0.1667, 0.2306], ["Si", 0.5, 0.5, 0.2306], ["Si", 0.6667, 0.8333, 0.2306], ["Si", 0.5, 1.0, 0.2306], ["Si", 0.6667, 0.3333, 0.2306], ["Si", 0.8333, 0.6667, 0.2306], ["Si", 0.8333, 0.1667, 0.2306], ["C", 0.1667, 0.6667, 0.245], ["C", 0.3333, 0.0, 0.245], ["C", 0.1667, 0.1667, 0.245], ["C", 0.3333, 0.5, 0.245], ["C", 0.5, 0.8333, 0.245], ["C", 0.5, 0.3333, 0.245], ["C", 0.6667, 0.6667, 0.245], ["C", 0.8333, 0.0, 0.245], ["C", 0.6667, 0.1667, 0.245], ["C", 0.8333, 0.5, 0.245], ["C", 0.0, 0.8333, 0.245], ["C", 0.0, 0.3333, 0.245], ["H", 0.1667, 0.6667, 0.2695], ["H", 0.3333, 0.0, 0.2695], ["H", 0.1667, 0.1667, 0.2695], ["H", 0.3333, 0.5, 0.2695], ["H", 0.5, 0.8333, 0.2695], ["H", 0.5, 0.3333, 0.2695], ["H", 0.6667, 0.6667, 0.2695], ["H", 0.8333, 0.0, 0.2695], ["H", 0.6667, 0.1667, 0.2695], ["H", 0.8333, 0.5, 0.2695], ["H", 0.0, 0.8333, 0.2695], ["H", 0.0, 0.3333, 0.2695], ["O", 0.2356, 0.1769, 0.9086], ["O", 0.4797, 0.4874, 0.9626], ["O", 0.5024, 0.4626, 0.902], ["O", 0.8288, 0.0093, 0.7118], ["Zr", 0.6851, 0.5214, 0.6957], ["O", 0.735, 0.7062, 0.9091], ["O", 0.6775, 0.8475, 0.9615], ["Zr", 0.5802, 0.9962, 0.7424], ["O", 0.5177, 0.576, 0.7738], ["O", 0.3296, 0.441, 0.7285], ["Zr", 0.9961, 0.7717, 0.7644], ["O", 0.4739, 0.9999, 0.6653], ["O", 0.1575, 0.3354, 0.886], ["O", 0.1529, 0.3086, 0.6648], ["O", 0.8183, 0.797, 0.779], ["O", 0.278, 0.2806, 0.7768], ["O", 0.7465, 0.4497, 0.907], ["Ti", 0.8173, 0.8503, 0.6928], ["O", 0.1309, 0.9651, 0.8505], ["O", 0.3659, 0.1191, 0.8155], ["O", 0.0983, 0.154, 0.727], ["Zr", 0.6344, 0.9399, 0.8559], ["O", 0.8791, 0.0363, 0.8971], ["O", 0.2623, 0.8859, 0.9055], ["O", 0.9147, 0.6606, 0.8575], ["O", 0.259, 0.627, 0.7197], ["O", 0.6684, 0.3438, 0.666], ["O", 0.1615, 0.6899, 0.8596], ["O", 0.0233, 0.8988, 0.9053], ["O", 0.0118, 0.3235, 0.7181], ["Ti", 0.0958, 0.8187, 0.8752], ["O", 0.4005, 0.8185, 0.7693], ["O", 0.9327, 0.8447, 0.7256], ["O", 0.5671, 0.079, 0.8414], ["O", 0.167, 0.8266, 0.6642], ["Ti", 0.2079, 0.128, 0.8063], ["O", 0.838, 0.0945, 0.8382], ["O", 0.0911, 0.9801, 0.7803], ["O", 0.8243, 0.6823, 0.6649], ["Zr", 0.2908, 0.8136, 0.6965], ["Zr", 0.6192, 0.2571, 0.8124], ["O", 0.0837, 0.4392, 0.8371], ["Zr", 0.4802, 0.1677, 0.6948], ["O", 0.1693, 0.8367, 0.9641], ["O", 0.6403, 0.4352, 0.8361], ["O", 0.5399, 0.0884, 0.7811], ["O", 0.6712, 0.8285, 0.664], ["O", 0.7208, 0.9825, 0.768], ["Ti", 0.15, 0.3386, 0.7496], ["O", 0.8395, 0.3392, 0.8133], ["O", 0.5156, 0.3514, 0.7187], ["O", 0.9899, 0.5041, 0.9628], ["Zr", 0.6582, 0.521, 0.9385], ["O", 0.4684, 0.8119, 0.8303], ["O", 0.9863, 0.4401, 0.8988], ["O", 0.0134, 0.9962, 0.9614], ["O", 0.1192, 0.1968, 0.8329], ["Zr", 0.9987, 0.5732, 0.8253], ["O", 0.8327, 0.1915, 0.9596], ["Zr", 0.6898, 0.5691, 0.8717], ["O", 0.856, 0.1882, 0.6657], ["O", 0.5014, 0.5131, 0.6656], ["Zr", 0.3959, 0.8199, 0.928], ["O", 0.9964, 0.1995, 0.7791], ["O", 0.8335, 0.5039, 0.7182], ["O", 0.1797, 0.3426, 0.9604], ["Zr", 0.6813, 0.612, 0.8011], ["Ti", 0.4531, 0.4005, 0.7572], ["O", 0.6804, 0.359, 0.9628], ["Zr", 0.8526, 0.3632, 0.9346], ["O", 0.3413, 0.1702, 0.6642], ["Ti", 0.1504, 0.5083, 0.8789], ["Zr", 0.2023, 0.9998, 0.9363], ["Zr", 0.3049, 0.3993, 0.9223], ["Ti", 0.0193, 0.1742, 0.6916], ["O", 0.9867, 0.4918, 0.6642], ["O", 0.1556, 0.7437, 0.7968], ["O", 0.3782, 0.9993, 0.7219], ["Zr", 0.0752, 0.1118, 0.8775], ["O", 0.3367, 0.6739, 0.6641], ["O", 0.3424, 0.6776, 0.9627], ["O", 0.8251, 0.681, 0.9632], ["O", 0.8741, 0.599, 0.7921], ["O", 0.3057, 0.595, 0.9058], ["Ti", 0.2232, 0.6682, 0.7589], ["Zr", 0.836, 0.8933, 0.9308], ["O", 0.6518, 0.6777, 0.7131], ["O", 0.6691, 0.182, 0.7154], ["Zr", 0.3934, 0.9222, 0.8091], ["O", 0.5895, 0.3826, 0.7797], ["O", 0.6691, 0.7025, 0.8418], ["Zr", 0.9033, 0.9962, 0.7563], ["O", 0.1324, 0.7496, 0.7355], ["O", 0.5597, 0.8918, 0.8981], ["O", 0.9812, 0.0005, 0.6657], ["Ti", 0.964, 0.251, 0.8181], ["O", 0.3369, 0.1645, 0.9634], ["Zr", 0.8619, 0.3533, 0.6974], ["O", 0.1404, 0.4809, 0.7728], ["O", 0.4808, 0.9802, 0.9602], ["O", 0.5021, 0.835, 0.7109], ["Zr", 0.4409, 0.6268, 0.6996]]}, "structure_after_r2scan": {"lattice_angstrom": [[9.228, 5.328, 0.0], [-9.228, 5.328, 0.0], [0.0, 0.0, 43.682]], "sites_fractional": [["Si", 0.0005, 0.4989, 0.6275], ["Si", 0.1673, 0.8317, 0.6276], ["Si", 0.9988, 0.9987, 0.6269], ["Si", 0.1653, 0.3293, 0.6274], ["Si", 0.3334, 0.6659, 0.6266], ["Si", 0.3338, 0.1647, 0.6275], ["Si", 0.5003, 0.5003, 0.6277], ["Si", 0.6668, 0.8319, 0.627], ["Si", 0.496, 0.9975, 0.6279], ["Si", 0.6679, 0.3343, 0.6271], ["Si", 0.8331, 0.6688, 0.6269], ["Si", 0.8374, 0.1684, 0.6281], ["C", 0.1665, 0.6652, 0.613], ["C", 0.3322, 0.9986, 0.6125], ["C", 0.1667, 0.1641, 0.6132], ["C", 0.3325, 0.4978, 0.6137], ["C", 0.5005, 0.8335, 0.6133], ["C", 0.5008, 0.3336, 0.6135], ["C", 0.666, 0.6656, 0.6124], ["C", 0.8333, 0.0004, 0.6132], ["C", 0.6673, 0.166, 0.6146], ["C", 0.8337, 0.5011, 0.6134], ["C", 0.0007, 0.8334, 0.6135], ["C", 0.0014, 0.3333, 0.6127], ["Si", 0.1666, 0.6662, 0.5698], ["Si", 0.3329, 0.9995, 0.5698], ["Si", 0.1665, 0.1658, 0.5699], ["Si", 0.3329, 0.4993, 0.57], ["Si", 0.5001, 0.8336, 0.5699], ["Si", 0.5003, 0.3335, 0.57], ["Si", 0.6663, 0.6662, 0.5696], ["Si", 0.8332, 0.0003, 0.5699], ["Si", 0.6668, 0.1663, 0.5703], ["Si", 0.8331, 0.5002, 0.5699], ["Si", 0.0003, 0.8335, 0.5699], ["Si", 0.0004, 0.3333, 0.5698], ["C", 0.1667, 0.5, 0.5554], ["C", 0.3333, 0.8333, 0.5554], ["C", 0.1667, 1.0, 0.5554], ["C", 0.3333, 0.3333, 0.5554], ["C", 0.5, 0.6667, 0.5554], ["C", 0.5, 0.1667, 0.5554], ["C", 0.6667, 0.5, 0.5554], ["C", 0.8333, 0.8333, 0.5554], ["C", 0.6667, 1.0, 0.5554], ["C", 0.8333, 0.3333, 0.5554], ["C", 0.0, 0.6667, 0.5554], ["C", 0.0, 0.1667, 0.5554], ["Si", 0.1667, 0.5, 0.5121], ["Si", 0.3333, 0.8333, 0.5121], ["Si", 0.1667, 1.0, 0.5121], ["Si", 0.3333, 0.3333, 0.5121], ["Si", 0.5, 0.6667, 0.5121], ["Si", 0.5, 0.1667, 0.5121], ["Si", 0.6667, 0.5, 0.5121], ["Si", 0.8333, 0.8333, 0.5121], ["Si", 0.6667, 1.0, 0.5121], ["Si", 0.8333, 0.3333, 0.5121], ["Si", 0.0, 0.6667, 0.5121], ["Si", 0.0, 0.1667, 0.5121], ["C", 0.1667, 0.6667, 0.4976], ["C", 0.3333, 0.0, 0.4976], ["C", 0.1667, 0.1667, 0.4976], ["C", 0.3333, 0.5, 0.4976], ["C", 0.5, 0.8333, 0.4976], ["C", 0.5, 0.3333, 0.4976], ["C", 0.6667, 0.6667, 0.4976], ["C", 0.8333, 0.0, 0.4976], ["C", 0.6667, 0.1667, 0.4976], ["C", 0.8333, 0.5, 0.4976], ["C", 0.0, 0.8333, 0.4976], ["C", 0.0, 0.3333, 0.4976], ["Si", 0.1667, 0.6667, 0.4544], ["Si", 0.3333, 0.0, 0.4544], ["Si", 0.1667, 0.1667, 0.4544], ["Si", 0.3333, 0.5, 0.4544], ["Si", 0.5, 0.8333, 0.4544], ["Si", 0.5, 0.3333, 0.4544], ["Si", 0.6667, 0.6667, 0.4544], ["Si", 0.8333, 0.0, 0.4544], ["Si", 0.6667, 0.1667, 0.4544], ["Si", 0.8333, 0.5, 0.4544], ["Si", 0.0, 0.8333, 0.4544], ["Si", 0.0, 0.3333, 0.4544], ["C", 1.0, 0.5, 0.4402], ["C", 0.1667, 0.8333, 0.4402], ["C", 0.0, 0.0, 0.4402], ["C", 0.1667, 0.3333, 0.4402], ["C", 0.3333, 0.6667, 0.4402], ["C", 0.3333, 0.1667, 0.4402], ["C", 0.5, 0.5, 0.4402], ["C", 0.6667, 0.8333, 0.4402], ["C", 0.5, 1.0, 0.4402], ["C", 0.6667, 0.3333, 0.4402], ["C", 0.8333, 0.6667, 0.4402], ["C", 0.8333, 0.1667, 0.4402], ["Si", 1.0, 0.5, 0.3968], ["Si", 0.1667, 0.8333, 0.3968], ["Si", 0.0, 0.0, 0.3968], ["Si", 0.1667, 0.3333, 0.3968], ["Si", 0.3333, 0.6667, 0.3968], ["Si", 0.3333, 0.1667, 0.3968], ["Si", 0.5, 0.5, 0.3968], ["Si", 0.6667, 0.8333, 0.3968], ["Si", 0.5, 1.0, 0.3968], ["Si", 0.6667, 0.3333, 0.3968], ["Si", 0.8333, 0.6667, 0.3968], ["Si", 0.8333, 0.1667, 0.3968], ["C", 0.1667, 0.6667, 0.3824], ["C", 0.3333, 0.0, 0.3824], ["C", 0.1667, 0.1667, 0.3824], ["C", 0.3333, 0.5, 0.3824], ["C", 0.5, 0.8333, 0.3824], ["C", 0.5, 0.3333, 0.3824], ["C", 0.6667, 0.6667, 0.3824], ["C", 0.8333, 0.0, 0.3824], ["C", 0.6667, 0.1667, 0.3824], ["C", 0.8333, 0.5, 0.3824], ["C", 0.0, 0.8333, 0.3824], ["C", 0.0, 0.3333, 0.3824], ["H", 0.1667, 0.6667, 0.3579], ["H", 0.3333, 0.0, 0.3579], ["H", 0.1667, 0.1667, 0.3579], ["H", 0.3333, 0.5, 0.3579], ["H", 0.5, 0.8333, 0.3579], ["H", 0.5, 0.3333, 0.3579], ["H", 0.6667, 0.6667, 0.3579], ["H", 0.8333, 0.0, 0.3579], ["H", 0.6667, 0.1667, 0.3579], ["H", 0.8333, 0.5, 0.3579], ["H", 0.0, 0.8333, 0.3579], ["H", 0.0, 0.3333, 0.3579], ["Si", 0.0004, 0.5025, 0.0009], ["Si", 0.1662, 0.8314, 0.0016], ["Si", 0.0023, 1.0, 0.9997], ["Si", 0.1672, 0.3341, 0.9983], ["Si", 0.334, 0.6676, 0.0002], ["Si", 0.3339, 0.1659, 0.0004], ["Si", 0.493, 0.4976, 0.0009], ["Si", 0.666, 0.8346, 0.9993], ["Si", 0.4958, 0.9961, 0.9983], ["Si", 0.6676, 0.3349, 0.0011], ["Si", 0.8319, 0.6691, 0.0007], ["Si", 0.8333, 0.17, 0.9978], ["C", 0.1671, 0.6661, 0.0149], ["C", 0.3336, 0.9997, 0.0147], ["C", 0.1668, 0.1676, 0.0137], ["C", 0.3301, 0.4995, 0.0145], ["C", 0.5009, 0.8344, 0.0142], ["C", 0.4998, 0.3336, 0.0144], ["C", 0.663, 0.6661, 0.0141], ["C", 0.8349, 0.0026, 0.0127], ["C", 0.6645, 0.1651, 0.0129], ["C", 0.8335, 0.5024, 0.0149], ["C", 0.9991, 0.8334, 0.0148], ["C", 0.0002, 0.3338, 0.0134], ["Si", 0.1668, 0.6663, 0.0578], ["Si", 0.3338, 0.0, 0.0576], ["Si", 0.1663, 0.1668, 0.0572], ["Si", 0.3324, 0.4998, 0.0576], ["Si", 0.5003, 0.8337, 0.0573], ["Si", 0.4999, 0.3331, 0.0577], ["Si", 0.6656, 0.6665, 0.0575], ["Si", 0.8338, 0.001, 0.0568], ["Si", 0.666, 0.1657, 0.057], ["Si", 0.8334, 0.5007, 0.0579], ["Si", 0.9997, 0.8333, 0.0578], ["Si", 0.0002, 0.333, 0.057], ["C", 0.1667, 0.5, 0.0719], ["C", 0.3333, 0.8333, 0.0719], ["C", 0.1667, 1.0, 0.0719], ["C", 0.3333, 0.3333, 0.0719], ["C", 0.5, 0.6667, 0.0719], ["C", 0.5, 0.1667, 0.0719], ["C", 0.6667, 0.5, 0.0719], ["C", 0.8333, 0.8333, 0.0719], ["C", 0.6667, 1.0, 0.0719], ["C", 0.8333, 0.3333, 0.0719], ["C", 0.0, 0.6667, 0.0719], ["C", 0.0, 0.1667, 0.0719], ["Si", 0.1667, 0.5, 0.1153], ["Si", 0.3333, 0.8333, 0.1153], ["Si", 0.1667, 1.0, 0.1153], ["Si", 0.3333, 0.3333, 0.1153], ["Si", 0.5, 0.6667, 0.1153], ["Si", 0.5, 0.1667, 0.1153], ["Si", 0.6667, 0.5, 0.1153], ["Si", 0.8333, 0.8333, 0.1153], ["Si", 0.6667, 1.0, 0.1153], ["Si", 0.8333, 0.3333, 0.1153], ["Si", 0.0, 0.6667, 0.1153], ["Si", 0.0, 0.1667, 0.1153], ["C", 0.1667, 0.6667, 0.1297], ["C", 0.3333, 0.0, 0.1297], ["C", 0.1667, 0.1667, 0.1297], ["C", 0.3333, 0.5, 0.1297], ["C", 0.5, 0.8333, 0.1297], ["C", 0.5, 0.3333, 0.1297], ["C", 0.6667, 0.6667, 0.1297], ["C", 0.8333, 0.0, 0.1297], ["C", 0.6667, 0.1667, 0.1297], ["C", 0.8333, 0.5, 0.1297], ["C", 0.0, 0.8333, 0.1297], ["C", 0.0, 0.3333, 0.1297], ["Si", 0.1667, 0.6667, 0.1729], ["Si", 0.3333, 0.0, 0.1729], ["Si", 0.1667, 0.1667, 0.1729], ["Si", 0.3333, 0.5, 0.1729], ["Si", 0.5, 0.8333, 0.1729], ["Si", 0.5, 0.3333, 0.1729], ["Si", 0.6667, 0.6667, 0.1729], ["Si", 0.8333, 0.0, 0.1729], ["Si", 0.6667, 0.1667, 0.1729], ["Si", 0.8333, 0.5, 0.1729], ["Si", 0.0, 0.8333, 0.1729], ["Si", 0.0, 0.3333, 0.1729], ["C", 1.0, 0.5, 0.1872], ["C", 0.1667, 0.8333, 0.1872], ["C", 0.0, 0.0, 0.1872], ["C", 0.1667, 0.3333, 0.1872], ["C", 0.3333, 0.6667, 0.1872], ["C", 0.3333, 0.1667, 0.1872], ["C", 0.5, 0.5, 0.1872], ["C", 0.6667, 0.8333, 0.1872], ["C", 0.5, 1.0, 0.1872], ["C", 0.6667, 0.3333, 0.1872], ["C", 0.8333, 0.6667, 0.1872], ["C", 0.8333, 0.1667, 0.1872], ["Si", 1.0, 0.5, 0.2306], ["Si", 0.1667, 0.8333, 0.2306], ["Si", 0.0, 0.0, 0.2306], ["Si", 0.1667, 0.3333, 0.2306], ["Si", 0.3333, 0.6667, 0.2306], ["Si", 0.3333, 0.1667, 0.2306], ["Si", 0.5, 0.5, 0.2306], ["Si", 0.6667, 0.8333, 0.2306], ["Si", 0.5, 1.0, 0.2306], ["Si", 0.6667, 0.3333, 0.2306], ["Si", 0.8333, 0.6667, 0.2306], ["Si", 0.8333, 0.1667, 0.2306], ["C", 0.1667, 0.6667, 0.245], ["C", 0.3333, 0.0, 0.245], ["C", 0.1667, 0.1667, 0.245], ["C", 0.3333, 0.5, 0.245], ["C", 0.5, 0.8333, 0.245], ["C", 0.5, 0.3333, 0.245], ["C", 0.6667, 0.6667, 0.245], ["C", 0.8333, 0.0, 0.245], ["C", 0.6667, 0.1667, 0.245], ["C", 0.8333, 0.5, 0.245], ["C", 0.0, 0.8333, 0.245], ["C", 0.0, 0.3333, 0.245], ["H", 0.1667, 0.6667, 0.2695], ["H", 0.3333, 0.0, 0.2695], ["H", 0.1667, 0.1667, 0.2695], ["H", 0.3333, 0.5, 0.2695], ["H", 0.5, 0.8333, 0.2695], ["H", 0.5, 0.3333, 0.2695], ["H", 0.6667, 0.6667, 0.2695], ["H", 0.8333, 0.0, 0.2695], ["H", 0.6667, 0.1667, 0.2695], ["H", 0.8333, 0.5, 0.2695], ["H", 0.0, 0.8333, 0.2695], ["H", 0.0, 0.3333, 0.2695], ["O", 0.2223, 0.1608, 0.9078], ["O", 0.4786, 0.4822, 0.9629], ["O", 0.4991, 0.4387, 0.9028], ["O", 0.8325, 0.0013, 0.712], ["Zr", 0.6893, 0.5153, 0.6954], ["O", 0.725, 0.6868, 0.9088], ["O", 0.6763, 0.8417, 0.9616], ["Zr", 0.5916, 0.9898, 0.7416], ["O", 0.5222, 0.5612, 0.7749], ["O", 0.338, 0.4334, 0.7289], ["Zr", 0.0026, 0.7603, 0.7637], ["O", 0.4787, 0.9951, 0.6653], ["O", 0.1485, 0.3211, 0.8869], ["O", 0.1552, 0.3055, 0.665], ["O", 0.8228, 0.7828, 0.7776], ["O", 0.2886, 0.2631, 0.7761], ["O", 0.7492, 0.4397, 0.9075], ["Ti", 0.8216, 0.8433, 0.6922], ["O", 0.1241, 0.9538, 0.8513], ["O", 0.3693, 0.0924, 0.8159], ["O", 0.1033, 0.1464, 0.7258], ["Zr", 0.6593, 0.948, 0.8596], ["O", 0.8609, 0.0041, 0.895], ["O", 0.2624, 0.8792, 0.9062], ["O", 0.9212, 0.6437, 0.8584], ["O", 0.2658, 0.6193, 0.7197], ["O", 0.6721, 0.3389, 0.6661], ["O", 0.173, 0.6868, 0.8596], ["O", 0.0177, 0.8793, 0.906], ["O", 0.0162, 0.3173, 0.7187], ["Ti", 0.0973, 0.8076, 0.8757], ["O", 0.415, 0.8068, 0.7698], ["O", 0.9375, 0.8354, 0.7248], ["O", 0.5937, 0.0829, 0.8423], ["O", 0.1714, 0.8237, 0.6648], ["Ti", 0.2192, 0.1137, 0.806], ["O", 0.8736, 0.1017, 0.8414], ["O", 0.0944, 0.9669, 0.7803], ["O", 0.828, 0.678, 0.6649], ["Zr", 0.2947, 0.8068, 0.6965], ["Zr", 0.6389, 0.2492, 0.8117], ["O", 0.1031, 0.4376, 0.837], ["Zr", 0.4844, 0.1596, 0.6944], ["O", 0.1681, 0.8322, 0.9645], ["O", 0.6434, 0.4147, 0.8364], ["O", 0.5538, 0.0775, 0.7814], ["O", 0.6736, 0.8232, 0.6642], ["O", 0.7323, 0.9778, 0.7681], ["Ti", 0.1577, 0.3292, 0.7484], ["O", 0.8586, 0.3326, 0.8128], ["O", 0.5229, 0.3438, 0.7185], ["O", 0.991, 0.5035, 0.9633], ["Zr", 0.6522, 0.5066, 0.9386], ["O", 0.4991, 0.8149, 0.8325], ["O", 0.9956, 0.4448, 0.8994], ["O", 0.0094, 0.9886, 0.9613], ["O", 0.1437, 0.1967, 0.8324], ["Zr", 0.0144, 0.568, 0.8254], ["O", 0.8343, 0.1889, 0.9602], ["Zr", 0.6936, 0.5483, 0.872], ["O", 0.8584, 0.1829, 0.6659], ["O", 0.5048, 0.5074, 0.6655], ["Zr", 0.3972, 0.8158, 0.9292], ["O", 0.0108, 0.1902, 0.7791], ["O", 0.8373, 0.4985, 0.7185], ["O", 0.1774, 0.3367, 0.9607], ["Zr", 0.6904, 0.5996, 0.801], ["Ti", 0.4622, 0.3885, 0.7574], ["O", 0.6811, 0.3521, 0.9632], ["Zr", 0.8583, 0.3603, 0.9351], ["O", 0.345, 0.166, 0.6646], ["Ti", 0.1589, 0.5014, 0.8798], ["Zr", 0.197, 0.9913, 0.9364], ["Zr", 0.3011, 0.3809, 0.9228], ["Ti", 0.021, 0.1672, 0.6907], ["O", 0.9902, 0.4884, 0.6645], ["O", 0.1687, 0.7339, 0.7967], ["O", 0.3874, 0.9936, 0.7223], ["Zr", 0.0648, 0.0983, 0.8753], ["O", 0.3385, 0.6688, 0.6643], ["O", 0.3402, 0.6732, 0.9632], ["O", 0.8194, 0.6748, 0.9629], ["O", 0.8858, 0.5911, 0.7927], ["O", 0.3117, 0.5821, 0.9066], ["Ti", 0.2355, 0.6601, 0.7594], ["Zr", 0.8299, 0.8718, 0.9312], ["O", 0.6557, 0.6706, 0.713], ["O", 0.6759, 0.1767, 0.7155], ["Zr", 0.4133, 0.9112, 0.8099], ["O", 0.6023, 0.3733, 0.7792], ["O", 0.6834, 0.6847, 0.8416], ["Zr", 0.9111, 0.9862, 0.756], ["O", 0.144, 0.7437, 0.7358], ["O", 0.5612, 0.8909, 0.8994], ["O", 0.9845, 0.9964, 0.6654], ["Ti", 0.9894, 0.2523, 0.8178], ["O", 0.332, 0.1607, 0.9629], ["Zr", 0.8674, 0.3486, 0.6974], ["O", 0.1541, 0.4723, 0.773], ["O", 0.48, 0.9767, 0.9606], ["O", 0.5067, 0.8276, 0.7107], ["Zr", 0.4458, 0.6203, 0.699]]}, "definitions": "The barrier for holes is the channel's valence edge less the insulator's, and that for electrons is the insulator's conduction edge less the channel's. By our own rule, the glass's valence edge passes over one filled level for every 20 anions, which in oxides usually puts it 0.2 to 0.7 eV under the highest, and with nitrogen can put it further. Its conduction edge passes over up to as many empty levels that are spread over fewer than ten atoms.", "run_times": ["r²SCAN and HSE06 on the channel's crystal (8 atoms): 8 s on 16 vCPUs (Intel Xeon).", "melt, quench and vibrations of the glass with PET-MAD, 6 runs (99 atoms): 1,515 to 1,631 s each on 4 vCPUs (AMD EPYC).", "r²SCAN relaxation of the glass in the DFT code, 6 runs (99 atoms): 95 to 451 s each on 16 vCPUs (AMD EPYC, Intel Xeon).", "levels of the glass in the DFT code, once with HSE06 and twice with dielectric-dependent PBE0, 6 runs (99 atoms): 178 to 382 s each on 16 vCPUs (AMD EPYC, Intel Xeon).", "melt and quench of the insulator on the channel with PET-MAD, 10 runs (270 atoms): 602 to 2,351 s each on 16 vCPUs (AMD EPYC, Intel Xeon).", "r²SCAN relaxation of the stack in the DFT code, 10 runs (366 atoms): 251 to 427 s each on 16 vCPUs (Intel Xeon)."]}